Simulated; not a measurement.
{"material": "P6₃/mmc Hf₃Al₃C₅(0001) on C2/m NbTe₂(20-1)", "family": "joints between two conductors", "design": {"substrate": "NbTe2", "film": "Hf3Al3C5", "fit": 1}, "method": "One abrupt interface between two stoichiometric slabs in vacuum, at 0 K, with the film strained to the substrate. Indices are on the axes of each space group's standard setting. Each crystal was relaxed beforehand in r²SCAN+rVV10 in VASP. The learned potential PET-MAD ranked its faces and endings, and with D3 chose the arrangement, and but for magnetic metals and some other magnets set the film's thinning and inner displacements and each slab's far face, which DFT holds as they are. r²SCAN+rVV10 in our DFT code (PAW, 480 eV, dipole correction) relaxed up to 6 Å on each side of the interface, and the same atoms of each slab alone, for up to three pairs of endings. The values are those of the pair with the highest work of separation less the cost of its two cuts, which is the potential's less what the bare slabs gain in DFT.", "check_against_measurements": {"summary": "The works were compared with published values for 30 pairs. The 6 pairs of solid elements, whose values rest on estimated surface energies, were 0.27 J/m² off (root mean square), but the 24 of a metal on a carbide, nitride or boride, mostly measured as liquid drops and then raised by 28% (the median by which the solid metals' calculated surface energies exceed their liquids' measured surface tensions), were 1.3 J/m² too high on average, and their differences hardly beat predicting none (1.15 against 1.26 J/m²). The work functions of 41 faces, nearly all of elements, were 0.31 eV off, and 0.11 eV too low on average. Works between other compounds, and the distance, are unchecked. About a fifth of the library was added after this comparison: most of its magnets, ordered alloys and semimetals, every crystal of over 24 atoms, and those with Pr, Nd or a noble gas.", "properties": {"work of separation": {"bar": "missed, with an error in a change of 1.18 J/m², against a bar of 0.45 and 1.44 for predicting no change", "least_change_taken_as_resolved": "1.45 J/m²"}, "contact potential": {"bar": "missed, with an error in a change of 0.41 eV, against a bar of 0.30 and 0.82 for predicting no change", "least_change_taken_as_resolved": "0.45 eV"}}}, "warnings": ["Nothing tests how far the two crystals would react in time, or whether this interface could be grown. Other faces, endings or oxygen contents can give very different values."], "caution": "Some of these results are doubtful; see the notes after them.", "substrate": {"formula": "NbTe2", "space_group": "C2/m", "lattice_lengths_A": [14.805, 3.678, 9.427], "face": "(20-1)", "cells_in_the_ending": 1, "outer_planes_before_relaxing": "Te₂, Te at 0.6 Å, Nb₃ at 2.0 Å", "on_the_relaxed_bare_face": "each element's outermost atom lies at a depth of 0.0 Å for Te and 1.9 Å for Nb", "bare_work_function_eV": 5.04}, "film": {"formula": "Hf3Al3C5", "space_group": "P6_3/mmc", "lattice_lengths_A": [3.312, 3.312, 27.327], "face": "(0001)", "cells_in_the_ending": 1, "outer_planes_before_relaxing": "Al, C at 0.7 Å, Hf at 2.2 Å", "on_the_relaxed_bare_face": "each element's outermost atom lies at a depth of 0.0 Å for Al, 0.8 Å for C and 2.3 Å for Hf", "note": "The lattice lengths are the unstrained crystal's, and the bare levels the strained film's.", "bare_work_function_eV": 3.97}, "fit": "12 cells of Hf₃Al₃C₅(0001) on 3 of NbTe₂(20-1), with [01-10] along [010], in 107.4 Å² and 186 atoms; the film is strained by −2.0% and −3.8% in the plane and +1.7% along its normal", "values": {"work_of_separation_J_per_m2": 1.67, "shortest_distance_across_A": 2.71, "contact_potential_eV": -1.07}, "standard_errors": {}, "definitions": {"work_of_separation_J_per_m2": "The energy to part the interface into two relaxed slabs, with the film still strained.", "shortest_distance_across_A": "The shortest distance between an atom of the substrate and one of the film.", "contact_potential_eV": "The film's work function less the substrate's, on the bare faces that join."}, "search": ["the learned potential PET-MAD, with D3's dispersion, relaxed 32 placings of 2 pairs of endings, and has a work of separation of 1.81 J/m² for this one", "NbTe₂ ends, before relaxing and in one cell of its face, in Te₂, Te at 0.6 Å, Nb₃ at 2.0 Å", "Hf₃Al₃C₅ ends, before relaxing and in one cell of its face, in Al, C at 0.7 Å, Hf at 2.2 Å"], "other_endings": ["in the same DFT with Hf₃Al₃C₅ ending in AlC, Al at 2.0 Å, C at 2.7 Å, which ranks 1.22 J/m² behind: contact potential −1.15 eV and work of separation 0.49 J/m², with a bare work function of 3.88 eV for Hf₃Al₃C₅ and Al–Te nearest across (its joined cell's furthest atom, of Al, moved 0.44 Å)"], "bonding": "shortest distance across 2.71 Å (Al–Te, the film's atom first); contacts within 1.17 times their covalent radii and 0.7 Å of both atoms' shortest: Al–Te 11.2 per nm² at 2.71–2.93 Å", "structure": {"cell_A": [[-11.035, 0.0, 0.0], [-5.517, -9.736, 0.0], [0.0, 0.0, 38.4]], "symbols": "Te Te Te Nb Nb Nb Te Te Te Te Te Te Nb Nb Nb Te Te Te Te Te Te Nb Nb Nb Te Te Te Te Te Te Nb Nb Nb Te Te Te Te Te Te Nb Nb Nb Te Te Te Te Te Te Nb Nb Nb Te Te Te Al C Al C Hf C Hf C Hf C Al Al C Al C Hf C Hf C Hf C Al Al C Al C Hf C Hf C Hf C Al Al C Al C Hf C Hf C Hf C Al Al C Al C Hf C Hf C Hf C Al Al C Al C Hf C Hf C Hf C Al Al C Al C Hf C Hf C Hf C Al Al C Al C Hf C Hf C Hf C Al Al C Al C Hf C Hf C Hf C Al Al C Al C Hf C Hf C Hf C Al Al C Al C Hf C Hf C Hf C Al Al C Al C Hf C Hf C Hf C Al", "substrate_atoms": 54, "positions_from_the_learned_potential_A": [[-9.2, -1.14, 6.57], [-11.04, -4.24, 6.6], [-9.2, -7.59, 7.09], [-11.03, -0.47, 8.48], [-9.2, -3.24, 8.53], [-11.04, -6.01, 8.6], [-11.04, -8.62, 9.96], [-11.04, -2.27, 10.45], [-9.2, -5.33, 10.5], [-9.2, -7.67, 13.28], [-9.11, -0.96, 13.31], [-10.97, -4.36, 13.78], [-10.98, -6.92, 15.25], [-12.86, -9.72, 15.26], [-9.2, -2.77, 15.32], [-9.22, -5.27, 16.86], [-10.93, -8.6, 17.36], [-10.91, -1.99, 17.32], [-5.52, -1.14, 6.57], [-7.36, -4.24, 6.6], [-5.52, -7.59, 7.09], [-7.35, -0.47, 8.48], [-5.52, -3.24, 8.53], [-7.36, -6.01, 8.6], [-7.36, -8.62, 9.96], [-7.36, -2.27, 10.45], [-5.52, -5.33, 10.5], [-5.49, -7.54, 13.5], [-5.52, -0.99, 13.31], [-7.39, -4.39, 13.79], [-7.56, -6.9, 15.28], [-9.38, -9.64, 15.3], [-5.66, -2.8, 15.25], [-5.53, -5.41, 16.92], [-7.32, -8.83, 17.07], [-7.32, -2.09, 17.2], [-1.84, -1.14, 6.57], [-3.68, -4.24, 6.6], [-12.88, -7.59, 7.09], [-3.68, -0.47, 8.48], [-1.85, -3.24, 8.53], [-3.68, -6.01, 8.6], [-14.72, -8.62, 9.96], [-3.68, -2.27, 10.45], [-12.88, -5.33, 10.5], [-12.8, -7.64, 13.29], [-1.79, -0.91, 13.47], [-3.58, -4.3, 14.0], [-14.5, -6.92, 15.26], [-10.78, -0.02, 15.29], [-12.58, -2.77, 15.32], [-12.77, -5.4, 16.92], [-14.64, -8.67, 17.23], [-3.68, -2.16, 17.08], [-13.16, -7.78, 31.83], [-11.3, -7.78, 31.56], [-11.3, -7.78, 29.6], [-13.15, -7.78, 28.67], [-12.22, -6.16, 27.27], [-11.31, -7.78, 25.96], [-13.15, -7.78, 24.6], [-12.24, -6.16, 23.22], [-11.33, -7.78, 21.94], [-13.14, -7.77, 20.43], [-12.28, -6.12, 19.58], [-10.4, -6.16, 31.83], [-8.55, -6.16, 31.56], [-8.54, -6.16, 29.6], [-10.39, -6.16, 28.67], [-9.46, -4.54, 27.27], [-8.55, -6.16, 25.96], [-10.39, -6.16, 24.6], [-9.48, -4.54, 23.21], [-8.57, -6.16, 21.92], [-10.43, -6.17, 20.4], [-9.47, -4.59, 19.6], [-10.4, -2.92, 31.83], [-8.55, -2.92, 31.56], [-8.54, -2.91, 29.6], [-10.39, -2.91, 28.67], [-9.46, -1.29, 27.27], [-8.55, -2.92, 25.96], [-10.4, -2.92, 24.6], [-9.48, -1.3, 23.23], [-8.58, -2.92, 21.95], [-10.37, -2.96, 20.47], [-9.51, -1.3, 19.67], [-7.64, -7.78, 31.83], [-5.79, -7.78, 31.56], [-5.79, -7.78, 29.6], [-7.63, -7.78, 28.67], [-6.71, -6.16, 27.27], [-5.79, -7.78, 25.96], [-7.64, -7.78, 24.6], [-6.73, -6.16, 23.21], [-5.82, -7.77, 21.95], [-7.65, -7.73, 20.4], [-6.67, -6.12, 19.58], [-7.64, -4.54, 31.83], [-5.79, -4.54, 31.56], [-5.79, -4.54, 29.6], [-7.63, -4.54, 28.67], [-6.71, -2.92, 27.27], [-5.79, -4.54, 25.96], [-7.64, -4.54, 24.6], [-6.72, -2.92, 23.22], [-5.81, -4.54, 21.94], [-7.63, -4.53, 20.38], [-6.75, -2.87, 19.68], [-7.64, -1.29, 31.83], [-5.79, -1.29, 31.56], [-5.79, -1.29, 29.6], [-7.63, -1.29, 28.67], [-12.22, -9.41, 27.27], [-5.79, -1.29, 25.96], [-7.64, -1.29, 24.61], [-12.24, -9.4, 23.23], [-5.81, -1.29, 21.96], [-7.66, -1.25, 20.47], [-12.22, -9.39, 19.66], [-4.88, -6.16, 31.83], [-14.06, -6.16, 31.56], [-14.06, -6.16, 29.6], [-4.87, -6.16, 28.67], [-3.95, -4.54, 27.27], [-14.07, -6.16, 25.96], [-4.88, -6.16, 24.6], [-3.96, -4.54, 23.22], [-14.08, -6.15, 21.94], [-4.86, -6.18, 20.45], [-4.0, -4.55, 19.61], [-4.88, -2.92, 31.83], [-3.03, -2.92, 31.56], [-3.03, -2.91, 29.6], [-4.87, -2.91, 28.67], [-3.95, -1.29, 27.27], [-3.04, -2.92, 25.96], [-4.88, -2.92, 24.6], [-3.96, -1.29, 23.22], [-3.06, -2.92, 21.94], [-4.9, -2.93, 20.42], [-3.96, -1.32, 19.66], [-10.4, -9.41, 31.83], [-8.55, -9.41, 31.56], [-8.54, -9.4, 29.6], [-10.39, -9.41, 28.67], [-9.46, -7.78, 27.27], [-8.55, -9.41, 25.96], [-10.39, -9.4, 24.61], [-9.48, -7.78, 23.21], [-8.58, -9.4, 21.95], [-10.38, -9.45, 20.51], [-9.52, -7.81, 19.62], [-13.16, -4.54, 31.83], [-11.3, -4.54, 31.56], [-11.3, -4.54, 29.6], [-13.15, -4.54, 28.67], [-12.22, -2.92, 27.27], [-11.31, -4.54, 25.96], [-13.15, -4.54, 24.6], [-12.24, -2.92, 23.22], [-11.32, -4.54, 21.93], [-13.18, -4.5, 20.4], [-12.21, -2.9, 19.67], [-2.13, -1.29, 31.83], [-11.3, -1.29, 31.56], [-11.3, -1.29, 29.6], [-2.11, -1.29, 28.67], [-6.71, -9.41, 27.27], [-11.31, -1.29, 25.96], [-2.12, -1.29, 24.6], [-6.72, -9.41, 23.22], [-11.33, -1.29, 21.96], [-2.11, -1.29, 20.41], [-6.75, -9.37, 19.66], [-15.92, -9.41, 31.83], [-14.06, -9.41, 31.56], [-14.06, -9.4, 29.6], [-15.91, -9.41, 28.67], [-14.98, -7.78, 27.27], [-14.07, -9.41, 25.96], [-15.91, -9.4, 24.61], [-15.0, -7.77, 23.22], [-14.09, -9.41, 21.97], [-15.94, -9.42, 20.45], [-14.99, -7.8, 19.69]], "relaxed_positions_A": [[-9.2, -1.14, 6.57], [-11.04, -4.24, 6.6], [-9.2, -7.59, 7.09], [-11.03, -0.47, 8.48], [-9.2, -3.24, 8.53], [-11.04, -6.01, 8.6], [-11.04, -8.62, 9.96], [-11.04, -2.27, 10.45], [-9.2, -5.33, 10.5], [-9.22, -7.74, 13.21], [-9.12, -1.02, 13.24], [-10.97, -4.38, 13.79], [-10.95, -6.95, 15.23], [-12.88, -9.79, 15.18], [-9.18, -2.78, 15.32], [-9.2, -5.31, 16.87], [-10.89, -8.59, 17.4], [-10.83, -1.95, 17.34], [-5.52, -1.14, 6.57], [-7.36, -4.24, 6.6], [-5.52, -7.59, 7.09], [-7.35, -0.47, 8.48], [-5.52, -3.24, 8.53], [-7.36, -6.01, 8.6], [-7.36, -8.62, 9.96], [-7.36, -2.27, 10.45], [-5.52, -5.33, 10.5], [-5.45, -7.55, 13.55], [-5.5, -1.05, 13.26], [-7.37, -4.41, 13.77], [-7.63, -6.9, 15.19], [-9.43, -9.63, 15.28], [-5.66, -2.82, 15.23], [-5.43, -5.35, 17.23], [-7.31, -8.81, 17.03], [-7.29, -2.1, 17.18], [-1.84, -1.14, 6.57], [-3.68, -4.24, 6.6], [-12.88, -7.59, 7.09], [-3.68, -0.47, 8.48], [-1.85, -3.24, 8.53], [-3.68, -6.01, 8.6], [-14.72, -8.62, 9.96], [-3.68, -2.27, 10.45], [-12.88, -5.33, 10.5], [-12.78, -7.69, 13.24], [-1.78, -0.97, 13.49], [-3.56, -4.32, 14.01], [-14.37, -6.94, 15.24], [-10.72, -0.12, 15.26], [-12.54, -2.8, 15.37], [-12.69, -5.47, 16.93], [-14.6, -8.71, 17.21], [-3.68, -2.12, 17.06], [-13.2, -7.81, 31.86], [-11.35, -7.81, 31.58], [-11.34, -7.81, 29.63], [-13.19, -7.81, 28.7], [-12.26, -6.18, 27.3], [-11.35, -7.81, 25.98], [-13.19, -7.81, 24.63], [-12.27, -6.18, 23.25], [-11.36, -7.81, 21.96], [-13.18, -7.79, 20.46], [-12.3, -6.15, 19.62], [-10.44, -6.19, 31.86], [-8.59, -6.19, 31.58], [-8.59, -6.18, 29.63], [-10.43, -6.18, 28.7], [-9.51, -4.56, 27.3], [-8.59, -6.18, 25.98], [-10.43, -6.19, 24.63], [-9.52, -4.56, 23.24], [-8.61, -6.19, 21.96], [-10.46, -6.19, 20.46], [-9.51, -4.63, 19.65], [-10.44, -2.94, 31.86], [-8.59, -2.94, 31.58], [-8.59, -2.94, 29.63], [-10.43, -2.94, 28.7], [-9.51, -1.32, 27.3], [-8.59, -2.94, 25.98], [-10.44, -2.94, 24.63], [-9.52, -1.32, 23.25], [-8.61, -2.94, 21.98], [-10.42, -2.99, 20.47], [-9.55, -1.32, 19.73], [-7.68, -7.81, 31.86], [-5.83, -7.81, 31.58], [-5.83, -7.81, 29.63], [-7.67, -7.81, 28.7], [-6.75, -6.18, 27.3], [-5.84, -7.81, 25.98], [-7.68, -7.81, 24.63], [-6.76, -6.18, 23.25], [-5.85, -7.8, 21.99], [-7.68, -7.75, 20.43], [-6.71, -6.14, 19.63], [-7.68, -4.56, 31.86], [-5.83, -4.56, 31.58], [-5.83, -4.56, 29.63], [-7.67, -4.56, 28.7], [-6.75, -2.94, 27.3], [-5.84, -4.56, 25.98], [-7.68, -4.57, 24.63], [-6.76, -2.94, 23.25], [-5.85, -4.57, 21.98], [-7.67, -4.56, 20.43], [-6.78, -2.91, 19.72], [-7.68, -1.32, 31.86], [-5.83, -1.32, 31.58], [-5.83, -1.32, 29.63], [-7.67, -1.32, 28.7], [-12.26, -9.43, 27.3], [-5.84, -1.32, 25.98], [-7.68, -1.32, 24.63], [-12.28, -9.43, 23.26], [-5.85, -1.31, 21.99], [-7.7, -1.27, 20.48], [-12.25, -9.41, 19.7], [-4.93, -6.19, 31.86], [-14.1, -6.19, 31.58], [-14.1, -6.18, 29.63], [-4.91, -6.18, 28.7], [-3.99, -4.56, 27.3], [-14.11, -6.18, 25.98], [-4.92, -6.18, 24.63], [-4.0, -4.56, 23.25], [-14.12, -6.18, 21.97], [-4.9, -6.21, 20.52], [-4.07, -4.59, 19.64], [-4.93, -2.94, 31.86], [-3.07, -2.94, 31.58], [-3.07, -2.94, 29.63], [-4.91, -2.94, 28.7], [-3.99, -1.32, 27.3], [-3.08, -2.94, 25.98], [-4.92, -2.94, 24.63], [-4.0, -1.32, 23.25], [-3.1, -2.94, 21.98], [-4.94, -2.95, 20.45], [-4.0, -1.35, 19.69], [-10.44, -9.43, 31.86], [-8.59, -9.43, 31.58], [-8.59, -9.43, 29.63], [-10.43, -9.43, 28.7], [-9.51, -7.81, 27.3], [-8.59, -9.43, 25.98], [-10.44, -9.43, 24.63], [-9.51, -7.8, 23.24], [-8.61, -9.43, 21.98], [-10.42, -9.46, 20.52], [-9.54, -7.81, 19.66], [-13.2, -4.56, 31.86], [-11.35, -4.56, 31.58], [-11.34, -4.56, 29.63], [-13.19, -4.56, 28.7], [-12.26, -2.94, 27.3], [-11.35, -4.56, 25.98], [-13.19, -4.56, 24.63], [-12.28, -2.94, 23.25], [-11.36, -4.57, 21.97], [-13.23, -4.53, 20.4], [-12.26, -2.92, 19.72], [-2.17, -1.32, 31.86], [-11.35, -1.32, 31.58], [-11.34, -1.32, 29.63], [-2.15, -1.32, 28.7], [-6.75, -9.43, 27.3], [-11.35, -1.32, 25.98], [-2.16, -1.32, 24.63], [-6.76, -9.43, 23.25], [-11.37, -1.31, 21.99], [-2.15, -1.31, 20.43], [-6.79, -9.39, 19.69], [-15.96, -9.43, 31.86], [-14.1, -9.43, 31.58], [-14.1, -9.43, 29.63], [-15.95, -9.43, 28.7], [-15.02, -7.81, 27.3], [-14.11, -9.43, 25.98], [-15.95, -9.43, 24.63], [-15.03, -7.8, 23.25], [-14.12, -9.43, 21.99], [-15.98, -9.43, 20.47], [-15.03, -7.83, 19.73]], "largest_force_eV_per_A": 0.076}, "notes_on_the_results": {"warnings": ["Hf₃Al₃C₅ has few states at its Fermi level, which its faces, strain or doping can therefore move, and it's calculated without spin–orbit coupling."]}, "run_times": ["structure search with the learned potential PET-MAD and D3 (186 atoms): 303 s on 16 vCPUs (AMD EPYC).", "r²SCAN+rVV10 relaxation of a slab in our DFT code, 5 runs (54 to 186 atoms): 79 to 1,922 s each on 16 vCPUs (Intel Xeon).", "r²SCAN+rVV10 single point of a slab in our DFT code, 2 runs (186 atoms): 681 to 1,059 s each on 60 vCPUs (AMD EPYC, Intel Xeon).", "r²SCAN+rVV10 single point of a slab in our DFT code, 3 runs (54 to 132 atoms): 269 to 649 s each on 16 vCPUs (Intel Xeon)."]}